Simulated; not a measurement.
{"formula": "AgMn(SO4)2", "space_group": "C2/m", "property": "magnetic ordering temperature, exchange couplings and magnons", "method": {"name": "r²SCAN+U (U = 1.7 eV on Mn) fit to collinear orders' energies, with a classical Monte Carlo", "program": "The DFT code and UppASD 6.0.2", "known_error": "On oxides and fluorides with a U it was mostly too low, and came within a quarter of the measured ordering temperature for 7 of 9 in our first test but only 1 of 11 in a second, where it gave 0.1 to 2 times the measured one, and it was far too high for a ferromagnetic iodide."}, "notes": ["These values belong to the calculated collinear order, which may well not be the real one, and another order would have others.", "The couplings are from the energies of collinear orders, with the relaxed crystal held. 10 runs were made, in cells of up to 24 atoms. The k-meshes have 64 to 72 points.", "They are fitted to E = −Σ J e·e over pairs of unit vectors, so a positive J favours parallel spins. There are 5 couplings, out to 9.0 Å, which take in those of longer bonds. The fit has no separate term for 3 bonds within that reach, the shortest at 7.86 Å, so their couplings are either missing or taken in by others. They have as many terms as there are energies, so nothing tests the fit.", "The model leaves out anisotropy, which can hold a collinear order against a small gain.", "The Curie–Weiss temperature is much rougher than an ordering temperature, and can have the wrong sign where couplings compete.", "A coupling's neighbours are the number of such pairs that an atom of its first site has, on average.", "With the same couplings, quantum spins S would have mean-field and Curie–Weiss temperatures (S + 1)/S times as large as these classical ones.", "With a U the couplings and magnons may still be too strong. Classical spins order too low, which can hide that in the temperature.", "The remaining notes are on the crystal's structure and ground state.", "In our tests on oxides, the gap in r²SCAN with a U missed measured ones by 0.5 eV on average, and was about as often too wide as too narrow.", "r²SCAN+U can choose the wrong magnetic order, or give one to a crystal that really has none."], "caution": "Some of these results are doubtful; see the notes after them.", "values": {"neel_temperature_K": null, "mean_field_temperature_K": null, "curie_weiss_temperature_K": -5.2, "model_keeps_the_order": false, "magnon_bandwidth_meV": null, "mean_spins_with_what_they_induce_μB": {"Mn": 4.0}, "chief_couplings": [{"pair": "Mn–Mn", "distance_Å": 4.74, "neighbours": 4, "spins": "half opposed", "J_meV": 0.94}, {"pair": "Mn–Mn", "distance_Å": 5.3, "neighbours": 2, "spins": "opposed", "J_meV": -2.55}, {"pair": "Mn–Mn", "distance_Å": 7.24, "neighbours": 2, "spins": "opposed", "J_meV": -0.1}, {"pair": "Mn–Mn", "distance_Å": 8.45, "neighbours": 4, "spins": "half opposed", "J_meV": 0.01}, {"pair": "Mn–Mn", "distance_Å": 8.97, "neighbours": 4, "spins": "parallel", "J_meV": 0.04}]}, "structure": {"cell": {"a": 7.856, "b": 5.299, "c": 7.243, "beta": 93.5}, "sites": [["Ag", "2a", 0, 0, 0], ["Mn", "2c", 0, 0, 0.5], ["S", "4i", 0.3628, 0, 0.7221], ["O", "4i", 0.2381, 0, 0.5562], ["O", "4i", 0.2833, 0, 0.8966], ["O", "8j", 0.029, 0.2715, 0.2945]], "relaxed_in": "r²SCAN+U (U = 1.7 eV on Mn)", "starting_structure": "a calculated one, made by putting other elements into a structure from the Materials Project or the Crystallography Open Database and relaxing it with the learned potential PET-OMat"}, "ground_state": {"method": "r²SCAN+U", "program": "dft", "energy_above_hull_meV_per_atom": 0, "magnetic_order": "antiferromagnetic"}, "notes_on_the_results": {"notes": ["All of one atom's couplings add up to: Mn +5.48 meV. In such a sum each counts as positive where it favours this order. In the model, parallel spins lie 3.4 meV per spin above this order, with the structure held.", "Cooled in UppASD, the model ends in a spiral or canted state, 0.16 meV per spin below this order. That gain is 5.4% of the cooled state's energy. In that state the Mn–Mn pairs at 4.74 Å that are opposed in this order have a mean cosine of +0.22, and the Mn–Mn pairs at 4.74 Å that are parallel in this order have a mean cosine of +0.17.", "In a classical Monte Carlo (UppASD) the cooled state orders at 7.6 K, against 22 K in mean field. Since that state isn't the collinear order that was calculated, neither of its temperatures is given as a value."]}, "run_times": {"this_property": ["r²SCAN+U single point, 10 runs (24 atoms, spin-polarised): from 9 s to 19 s (both of those: 72 k-points) on 16 vCPUs (AMD EPYC), summing to 2.4 min.", "UppASD, classical Heisenberg Monte Carlo temperature scan with the model's ground state (2 spins and 16 couplings per cell, supercells of some thousands of spins): 69 s on 16 vCPUs (AMD EPYC).", "Together these used 57 vCPU-minutes."]}}